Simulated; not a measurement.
{"formula": "Ca2TiPt3Si4", "space_group": "P-4m2", "property": "relaxed structure and formation energy", "method": {"name": "r²SCAN", "program": "dft", "known_error": "On alloys and other crystals with few anions or none in our tests, it missed measured formation enthalpies by 0.05 eV per atom and volumes by 1.5% on average. Its competing phases and elements may have used any of our builds. Put on one zero, their energies agreed within 0.13 meV per atom in nine of ten, but about one magnetic run in fifty ended in another state."}, "notes": ["A learned potential took the relaxation's first steps, and DFT finished it. No distortion of lower symmetry was looked for, except any that an order of spins or orbitals brings, so the crystal may be unstable against one.", "The values with spin–orbit coupling rest on a further run, with no atom moved. All the others leave it out.", "The hull is built from a list of measured and predicted phases of these elements, in the same method. Most of those were relaxed by a learned potential and then loosely by DFT, which in a few left the potential's cell as it was.", "In our tests the cohesive energies of 22 transition metals missed by 0.4 eV per atom on average, and a compound carries its elements' errors in proportion.", "The states at the Fermi level are averaged over about 0.1 eV.", "A label such as Pt1 counts that element's sites, in the structure's order.", "Our list of phases has no other structure of this formula, so none was compared."], "structure": {"cell": {"a": 4.112, "c": 10.502}, "sites": [["Ca", "2g", 0, 0.5, 0.2538], ["Ti", "1a", 0, 0, 0], ["Pt", "1b", 0.5, 0.5, 0], ["Pt", "2g", 0, 0.5, 0.6221], ["Si", "1c", 0.5, 0.5, 0.5], ["Si", "1d", 0, 0, 0.5], ["Si", "2g", 0, 0.5, 0.8575]], "relaxed_in": "r²SCAN", "before_relaxation": {"source": "a calculated one from the Alexandria database", "space_group": "P-4m2", "cell": {"a": 4.144, "c": 10.512}, "sites": [["Ca", "2g", 0, 0.5, 0.2518], ["Ti", "1a", 0, 0, 0], ["Pt", "1b", 0.5, 0.5, 0], ["Pt", "2g", 0, 0.5, 0.622], ["Si", "1c", 0.5, 0.5, 0.5], ["Si", "1d", 0, 0, 0.5], ["Si", "2g", 0, 0.5, 0.8587]]}}, "values": {"formation_energy_eV_per_atom": -0.94, "energy_above_hull_meV_per_atom": 49, "cohesive_energy_eV_per_atom": 5.4, "band_gap_eV": 0.0, "states_at_fermi_level_per_eV_per_atom": 0.39, "unenhanced_sommerfeld_coefficient_mJ_per_K2_per_mol_of_atoms": 0.92, "density_g_per_cm3": 7.72, "volume_Å3_per_atom": 17.75, "magnetic_order": "none", "formation_energy_with_spin_orbit_eV_per_atom": -0.936, "band_gap_with_spin_orbit_eV": 0.0, "states_at_fermi_level_with_spin_orbit_per_eV_per_atom": 0.39, "dimensions_of_bonding": 3, "is_polar": false, "nearest_neighbours_Å": {"Pt–Si": 2.42, "Ti–Si": 2.54, "Ca–Si": 3.13}, "neighbours": {"Ca": "8 Si (4 at 3.13 and 4 at 3.30 Å), 6 Pt (4 at 3.19 and 2 at 3.37 Å) and 2 Ti at 3.37 Å", "Ti": "4 Si at 2.54 Å, 4 Pt at 2.91 Å and 4 Ca at 3.37 Å", "Pt1": "4 Si at 2.54 Å, 4 Ti at 2.91 Å and 4 Ca at 3.37 Å", "Pt2": "5 Si (4 at 2.42 and 1 at 2.47 Å) and 4 Ca at 3.19 Å", "Si1 and Si2": "4 Pt at 2.42 Å, 4 Si at 2.91 Å and 4 Ca at 3.30 Å", "Si3": "3 Pt (1 at 2.47 and 2 at 2.54 Å), 2 Ti at 2.54 Å and 4 Ca at 3.13 Å"}, "shortest_distances_of_other_pairs_Å": {"Pt–Pt": 3.88}, "lowest_mixture_of_other_formulas": [{"formula": "CaPtSi", "space_group": "P2_13", "share_of_atoms": 0.3, "formation_energy_eV_per_atom": -1.071, "structure_is_from": "the Materials Project"}, {"formula": "TiPtSi", "space_group": "Pnma", "share_of_atoms": 0.3, "formation_energy_eV_per_atom": -1.069, "structure_is_from": "the Materials Project"}, {"formula": "Ca2Pt3Si5", "space_group": "Ibam", "share_of_atoms": 0.25, "formation_energy_eV_per_atom": -0.881, "structure_is_from": "the Materials Project"}, {"formula": "Ca2PtSi3", "space_group": "P6/mmm", "share_of_atoms": 0.15, "formation_energy_eV_per_atom": -0.848, "structure_is_by_analogy": true}], "energy_above_that_mixture_meV_per_atom": 49}, "notes_on_the_results": {"notes": ["The formation energy is relative to fcc Ca, ω-Ti (lower in r²SCAN than its usual form), fcc Pt and diamond Si.", "No lower state came from starting with parallel or opposed spins."]}, "run_times": {"relaxation_and_ground_state": ["The learned potential PET-MAD, first guess at the structure, which DFT may not use (10 atoms): 10 s on 4 vCPUs (Intel Xeon).", "r²SCAN single point, 8 runs (10 atoms): from 11 s (200 k-points, light settings) to 30 s (486 k-points) on 4 vCPUs (AMD EPYC), summing to 2.3 min.", "r²SCAN single point, 3 runs (20 atoms, spin-polarised, light settings): from 18 s (100 k-points) to 27 s (128 k-points) on 16 vCPUs (AMD EPYC), summing to 63 s.", "r²SCAN relaxation (10 atoms, 256 k-points, 5 steps): 11 s on 16 vCPUs (AMD EPYC).", "r²SCAN single point with band energies (10 atoms, 256 k-points, bands at 126 k-points): 14 s on 16 vCPUs (AMD EPYC).", "r²SCAN single point with density of states (10 atoms, 147 k-points, 1,176-point k-mesh for the density of states): 21 s on 4 vCPUs (AMD EPYC).", "r²SCAN+SOC single point with density of states (10 atoms, 147 k-points, 1,176-point k-mesh for the density of states): 34 s on 16 vCPUs (AMD EPYC).", "Together these used 44 vCPU-minutes."]}}